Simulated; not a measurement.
{"formula": "Hf4Co7Si6", "space_group": "Im-3m", "property": "plasma frequency and Fermi velocity", "method": {"name": "r²SCAN", "program": "The DFT code and BoltzTraP2 26.3.1", "known_error": "In our tests on 28 metals, its plasma frequencies missed the measured ones by 13% in the median and were mostly too high, most of all in the magnets Fe and FeSn, at 1.7 and 2.6 times the measured."}, "notes": ["BoltzTraP2 interpolated the bands from 47 irreducible k-points. The sums over the Fermi surface are at 300 K, without spin–orbit coupling. The plasma frequency is Drude's, unscreened. All electrons are taken to have one mean free path λ, which isn't calculated. Correlations that make electrons heavier are left out.", "These are the figures of the magnetic order that is given, and can change much with that order."], "caution": "The crystal's structure or ground state is in some doubt; see the notes after the results.", "values": {"plasma_frequency_eV": 1.43, "rms_fermi_velocity_1e5_m_per_s": 1.76, "resistivity_times_mean_free_path_1e-16_ohm_m2": 44.5, "spin_polarisation_of_current_percent": 81}, "structure": {"cell": {"a": 7.643}, "sites": [["Hf", "8c", 0.25, 0.25, 0.25], ["Co", "2a", 0, 0, 0], ["Co", "12d", 0.25, 0, 0.5], ["Si", "12e", 0.3255, 0, 0]], "relaxed_in": "r²SCAN", "starting_structure": "a calculated one from the Open Quantum Materials Database"}, "ground_state": {"method": "r²SCAN", "program": "dft", "energy_above_hull_meV_per_atom": 0, "magnetic_order": "ferromagnetic"}, "notes_on_the_results": {"notes": ["The mean plasma frequency is 1.36 eV for the majority spin and 0.44 eV for the minority spin, which add in squares. In these sums the two spins have 0.26 and 0.07 states per eV and atom, with root-mean-square velocities of 1.90 and 1.15 × 10⁵ m/s. With one relaxation time, the current's spin polarisation is 81%, in favour of the majority spin.", "The remaining notes are on the crystal's structure and ground state.", "DFT often gives a metal weak moments that the real one lacks, so this one's may not be real."]}, "run_times": {"this_property": ["r²SCAN single point with band energies, 3 runs (17 atoms, 8×8×8 k-mesh, spin-polarised): from 21 s (bands at 47 k-points) to 47 s (bands at 320 k-points) on 16 vCPUs, summing to 90 s.", "BoltzTraP2, band interpolation and Boltzmann transport, 2 runs (17 atoms, 12 bands): 8 s (20 irreducible k-points) and 9 s (47 irreducible k-points) on 4 vCPUs (Intel Xeon).", "Together these used 25 vCPU-minutes."]}}